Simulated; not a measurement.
{"property": "capture of carriers at a defect's level", "host": "crystalline InGaZnO₄, with Ga and Zn ordered in rows", "formula": "InGaZnO4", "space_group": "P2/m", "defect": "N on a site of O next to Si on a site of Ga", "symbol": "N_O–Si_Ga", "level": "(+3/+2)", "lies_on": "site 3 of O's 4 kinds (2 Ga and 2 Zn at a mean 2.03 Å in the crystal)", "series": ["Capture at the levels of N_O–Si_Ga in crystalline InGaZnO₄, with Ga and Zn ordered in rows", "Capture at the (+3/+2) level of N_O in crystalline InGaZnO₄, with Ga and Zn ordered in rows, alone and with a neighbouring defect", "Capture at the (+3/+2) level of Si_Ga in crystalline InGaZnO₄, with Ga and Zn ordered in rows, alone and with a neighbouring defect"], "method": "Every value is calculated by DFT, and not measured, in our plane-wave PAW DFT code. Each is under its method's name: the screened hybrid HSE06; DD-r²SCAN, which is r²SCAN with a share of 1/ε∞ = 0.247 of unscreened exact exchange; the middle-range hybrid HISS; or plain r²SCAN, whose gap is too narrow. The cell has 168 sites, on r²SCAN's lattice, with one mean-value k-point and smooth cutoffs centred on 510 eV (HSE06 and HISS) and 540 eV (DD-r²SCAN and r²SCAN). Each charge's start came from a search of many sites, shapes and spins in r²SCAN and HSE06, on an earlier build. HSE06 relaxed those starts. To find two states that a downhill path joins, one charge's structure is then given the other charge and relaxed. Each method relaxed both states at those spins, and followed each along the line through the minima, with closed shells kept unpolarised. Lower electronic states were searched for at both minima's structures, and not at the other points. The points take a looser SCF tolerance than the default, which moved a test's energy by under 0.2 meV. Where the carrier leaves its orbital on the defect, the difference of the two curves is extended as a straight line. Levels have Kumagai and Oba's correction (Phys. Rev. B 89, 195205), and count from that method's own band edges. The ions beyond the cell are added, as a second vibration that a point charge displaces, to the relaxation energies, Huang–Rhys factors, light, barriers and cross-sections. Cross-sections follow Alkauskas, Yan and Van de Walle (Phys. Rev. B 90, 075202), on each method's anharmonic curves. All take HSE06's electron–phonon coupling with the bands within 26 meV of the edge, uncorrected for the cell's charge, and a point charge's Sommerfeld factor at HSE06's harmonic mean mass. That analysis is by our own code. There is no spin–orbit coupling, dispersion term, vibrational entropy or narrowing of the gap by vibrations.", "lab_check": {"result": "This kind missed most of the marks that were set before it was compared with measurements. Only its levels passed. The figures are HSE06's, mostly for Si, Ge and GaN, and no gate oxide or silicon nitride was checked.", "levels": "Passed in HSE06 and DD-r²SCAN, and missed in the other two. 55 of 57 were found, and missed by 0.13 eV on average (10% of the gap), and by up to 0.67. DD-r²SCAN's missed by 0.13, HISS's by 0.18 and r²SCAN's by 0.28. Differences within a host missed by 0.14 eV, which is 90% of their mean size, though those over 0.2 eV had the right sign in 93% of pairs. The only three in oxides (Ga₂O₃ and ZnO) were all about 0.4 eV too shallow (34 to 71% of their depth). HSE06's gaps of GaN and AlN are 8% too narrow, and the other hybrids' 5 to 16% too wide. Oxides' gaps may be further off.", "relaxation_energies": "Missed. 20 were too large by 0.17 eV on average (53% of the measured mean), as an offset and not a factor, and the other hybrids' were larger still. In GaN about 0.07 eV of that comes from how the measured ones are defined. Changes within a host were good to 28%, and those over 0.1 eV had the right sign in 96% of pairs. Ten phonon energies were 37% too low, largely as they leave out the ions beyond the cell.", "light": "Missed. All 16 energies were too low, by 0.45 eV on average (17%; DD-r²SCAN's missed by 12% and HISS's by 11%) and by up to 1.3 in ZnO, though changes over 0.2 eV within a host all had the right sign. Ten widths in GaN were within 11% on average, but their order was unreliable.", "cross_sections": "Missed badly. 30 of 44 got a value. The 16 that release under three times their relaxation energy were off by a median factor of 10, and by up to 10⁵. The other 14 were off by a median factor of about 6,000, and by up to 10¹⁰ or more, nearly all too low, as were all 7 at attractive centres.", "barriers": "Missed. The cross-sections' own had a value for only 11, which missed by 0.02 eV on average, or as much as their size. Of the 16 classical barriers on the curves, 8 were under 0.1 eV, and the rest were 0.12 to 2.3 eV. So a high barrier or a small cross-section here doesn't show that the real capture is slow."}, "known_error": "A random sample, of 69 levels of 25 defects, was repeated in HSE06 in a cell about twice as large, at one k-point. In gaps over 2 eV the levels moved by 0.3% of the gap on average, the relaxation energies by 1.5% of their mean and the barriers by 5% of theirs. In narrower gaps those were 1.3%, 7% and 27%, the last mostly in a few cases. Cross-sections typically moved under twofold, but at worst by over 10⁵ (in Ge). By the later, fuller set of those repeats, about one in nine distances between the minima, and one in seven Huang–Rhys factors, moved by 10% or more. Searching 26 crossings in all coordinates changed their barriers by about 20% of their mean, and lowered 5 by over 0.1 eV. In a small cell, VASP's HSE06 repeated 172 sums of the two relaxation energies to 0.3% of their mean in the wider gaps, and to 0.5% in the narrower. In one more it ended in another electronic state, and was 55% higher. A barrier that rests on an extended curve is rough. Searching 61 defects again, with three times the random moves, found a lower state at 7 of their 183 stable charges (4%).", "definitions": "Q is the mass-weighted distance along the straight line from the higher charge's minimum (x = 0) to the lower's (x = 1). A charge's relaxation energy is its energy at the other's structure above its own minimum. Its phonon energy is from the cell's curvature along Q about that minimum, and its Huang–Rhys factor counts the phonons in its relaxation. A barrier on the curves is the least classical energy at which the two states meet, with the carrier at its band's edge. Tunnelling or a crossing off the line can make a real activation energy far lower, and a repulsive centre's field adds to it. Marcus's is (released − λ)²/4λ, for the mean relaxation energy λ, where the two are within twofold. A capture is inverted if it releases more than the final charge's relaxation energy. Light's energies are vertical ones, between the level and that band's edge. They're given where they lie in the gap and both charges keep the carrier on the defect, and don't show that it glows. A width is at half height, for a Gaussian. It takes one vibration along the line for all those in the cell, and so is narrower than they would give wherever soft and stiff ones both take part. A cross-section is for direct capture by many phonons alone, into one final structure, and is the coefficient over √(3kT/m), with the density-of-states mass. It leaves out capture through excited or hydrogen-like states, other vibrations, Auger capture and light, so a real one can be far larger. The carrier is taken to be in its band, though many oxides trap holes by themselves. A host's atom between the sites, with an empty site beside it, has sometimes just swung aside by about 1 Å, with its bonds whole. A small v is a vacancy.", "notes_with_values_in_HSE06_unless_they_name_another_method": ["Some of these results are doubtful; see the notes after them."], "band_gap_eV": {"HSE06": 3.02, "DD-r²SCAN": 4.08, "HISS": 4.04, "r²SCAN": 1.79}, "level_above_valence_band_eV": {"HSE06": 0.66, "DD-r²SCAN": 1.27, "HISS": 1.27, "r²SCAN": -0.3}, "distance_between_the_minima_u½Å": {"HSE06": 3.93, "DD-r²SCAN": 4.12, "HISS": 4.25, "r²SCAN": 3.81}, "longest_move_of_an_atom_Å": {"HSE06": 0.36, "DD-r²SCAN": 0.39, "HISS": 0.41, "r²SCAN": 0.36}, "part_of_each_relaxation_energy_from_ions_beyond_the_cell_eV": 0.26, "states": [{"charge": 3, "net_spin_μB": 1, "structure_in_HSE06": "One N lies 0.75 Å from a 4-fold site of O, with 1 O at 1.33 Å, 1 Si at 1.77 Å and 1 Ga at 2.19 Å. One Si lies 0.54 Å from a 5-fold site of Ga, with 3 O at 1.60 to 1.67 Å and 1 N at 1.77 Å. Those two atoms are 1.77 Å apart.", "relaxation_is_a_rough_one_from_an_extended_curve_in": "HSE06 and r²SCAN", "relaxation_energy_eV": {"HSE06": 1.54, "DD-r²SCAN": 1.65, "HISS": 1.79, "r²SCAN": 1.09}, "phonon_energy_meV": {"HSE06": 29, "DD-r²SCAN": 29, "HISS": 29, "r²SCAN": 28}, "Huang_Rhys_factor": {"HSE06": 48.0, "DD-r²SCAN": 51.0, "HISS": 57.0, "r²SCAN": 33.0}}, {"charge": 2, "net_spin_μB": 0, "structure_in_HSE06": "One N lies 0.40 Å from a 4-fold site of O, with 1 O at 1.54 Å, 1 Si at 1.74 Å, 1 Ga at 2.01 Å and 1 Zn at 2.08 Å. One Si lies 0.31 Å from a 5-fold site of Ga, with 4 O at 1.64 to 1.83 Å and 1 N at 1.74 Å. Those two atoms are 1.74 Å apart.", "relaxation_energy_eV": {"HSE06": 1.72, "DD-r²SCAN": 1.82, "HISS": 1.89, "r²SCAN": 1.53}, "phonon_energy_meV": {"HSE06": 34, "DD-r²SCAN": 34, "HISS": 34, "r²SCAN": 32}, "Huang_Rhys_factor": {"HSE06": 47.0, "DD-r²SCAN": 49.0, "HISS": 51.0, "r²SCAN": 44.0}}], "electron_capture": {"reaction": "N_O–Si_Ga(+3) + e⁻ → N_O–Si_Ga(+2)", "centre": "attractive", "energy_released_eV": {"HSE06": 2.36, "DD-r²SCAN": 2.81, "HISS": 2.78, "r²SCAN": 2.09}, "barrier_rests_on_an_extended_curve_in": "r²SCAN", "barrier_on_the_curves_eV": {"HSE06": 0.08, "r²SCAN": 0.07}, "Marcus's_barrier_eV": {"HSE06": 0.08, "DD-r²SCAN": 0.17, "HISS": 0.12, "r²SCAN": 0.11}, "emitted_light_eV": {"HSE06": 0.64, "DD-r²SCAN": 0.99, "HISS": 0.89, "r²SCAN": 0.55}, "its_width_at_0_K_eV": {"DD-r²SCAN": 0.54, "HISS": 0.54}, "doubts_on_the_cross_section": "In HSE06 and r²SCAN the curves cross close to the minimum at which the coupling was taken, where a coupling that is linear in the move vanishes, so the cross-section may be off tenfold or more, mostly by being too small.", "direct_multiphonon_cross_section_at_300_K_cm²": {"HSE06": 1.2e-14, "DD-r²SCAN": 1e-15, "HISS": 2.8e-15, "r²SCAN": 1.5e-14}, "its_range_among_the_hybrids_in_decades": 1.1, "in_HSE06": {"coupling_eV_per_u½Å": 0.11, "coupling_taken_at": "N_O–Si_Ga(+3)", "Sommerfeld_factor_at_300_K": 21.0, "coefficient_at_300_K_cm³_per_s": 2.7e-07, "cross_section_cm²": {"150 K": 9.1e-15, "450 K": 1.4e-14}, "its_activation_energy_near_300_K_eV": 0.01}}, "hole_capture": {"reaction": "N_O–Si_Ga(+2) + h⁺ → N_O–Si_Ga(+3)", "centre": "repulsive", "energy_released_eV": {"HSE06": 0.66, "DD-r²SCAN": 1.27, "HISS": 1.27, "r²SCAN": -0.3}, "barrier_rests_on_an_extended_curve_in": "DD-r²SCAN", "barrier_on_the_curves_eV": {"DD-r²SCAN": 0.04, "HISS": 0.05}, "Marcus's_barrier_eV": {"HSE06": 0.14, "DD-r²SCAN": 0.03, "HISS": 0.04, "r²SCAN": 0.49}, "absorbed_light_that_frees_the_carrier_eV": {"HSE06": 2.38, "DD-r²SCAN": 3.1, "HISS": 3.16, "r²SCAN": 1.24}, "doubts_on_the_cross_section": "A point charge overstates the repulsion of so heavy or weakly screened a carrier.", "direct_multiphonon_cross_section_at_300_K_cm²": {"HSE06": 4.1e-23, "DD-r²SCAN": 4.9e-21, "HISS": 2.8e-21, "r²SCAN": "under 1e-24"}, "its_range_among_the_hybrids_in_decades": 2.1, "in_HSE06": {"coupling_eV_per_u½Å": 0.016, "coupling_taken_at": "N_O–Si_Ga(+3)", "Sommerfeld_factor_at_300_K": 1.3e-06, "coefficient_at_300_K_cm³_per_s": 3.4e-16, "cross_section_cm²": {"150 K": "under 1e-24", "450 K": 1.2e-21}, "its_activation_energy_near_300_K_eV": 0.24}}, "agreement_between_methods": {"the_level_lies": {"in the gap's lower half": "HSE06, DD-r²SCAN and HISS", "outside the gap": "r²SCAN"}, "the_lower_barrier_on_the_curves_is": {"the electron's": "HSE06 and r²SCAN", "the hole's": "DD-r²SCAN and HISS"}, "the_electron's_capture_is": {"inverted": "HSE06, DD-r²SCAN, HISS and r²SCAN"}, "the_hole's_capture_is": {"not inverted": "HSE06, DD-r²SCAN, HISS and r²SCAN"}, "range_of_λ_among_the_hybrids_as_percent_of_its_mean": 12}, "atoms_in_HSE06": {"orbital_that_takes_the_carrier": "By Löwdin's projections at x = 0.5 and one k-point, which can make like atoms differ, it has 42% on N1 (mostly p) and 37% on O1 (mostly p), and 1% on the half of the atoms that is furthest from the defect.", "bonds_and_near_distances_that_change_most_Å_from_+3_to_+2": ["Zn1–N1 2.528 → 2.078", "Si1–O1 2.242 → 1.829", "N1–O1 1.328 → 1.539", "Ga1–N1 2.190 → 2.014", "O4–Si1 1.666 → 1.764", "Zn1–O7 2.290 → 2.378"], "columns": "atom | place at x = 0, in Å from the defect's middle | move to x = 1, in Å | moments at x = 0 and 1, in μB | Bader charges likewise", "nearest_atoms": ["N1 | -0.04 0.80 -0.39 | 0.10 0.29 0.20 | 0.44 0.00 | -0.82 -1.18", "Si1 | 0.04 -0.80 0.39 | 0.02 0.18 -0.18 | 0.03 0.00 | 3.26 3.28", "O1 | 0.08 0.26 -1.59 | 0.01 -0.07 0.15 | 0.39 0.00 | -0.69 -1.01", "O2 | -1.34 -1.52 0.00 | -0.01 0.08 0.04 | 0.01 0.00 | -1.54 -1.54", "O3 | 1.46 -1.51 0.05 | 0.02 0.05 0.01 | 0.00 0.00 | -1.54 -1.52", "O4 | 0.00 -0.59 2.04 | 0.03 0.04 -0.07 | 0.00 0.00 | -1.52 -1.47", "Ga1 | -1.61 2.32 -0.20 | 0.04 -0.04 0.03 | 0.02 0.00 | 1.95 1.94", "Zn1 | 1.88 2.43 -0.22 | -0.14 -0.12 0.02 | 0.03 0.00 | 1.33 1.33", "O5 | -1.57 2.40 -2.10 | -0.01 -0.02 0.00 | 0.00 0.00 | -1.32 -1.32", "O6 | 1.71 2.40 -2.16 | 0.04 -0.01 -0.03 | 0.01 0.00 | -1.30 -1.30", "O7 | 1.78 2.34 2.07 | 0.02 0.01 0.11 | 0.01 0.00 | -1.32 -1.33"]}, "curves_in_HSE06": {"columns": "x | Q in u½Å | the cell's energy in eV above its own minimum, of N_O–Si_Ga(+3) | of N_O–Si_Ga(+2). Brackets mark a point that the curve leaves out, as one charge's electrons are changing their state there or before it, and a dash one that wasn't obtained.", "points": ["-1.21 | -4.76 | 2.574 | –", "-0.89 | -3.50 | 1.397 | (4.367)", "-0.60 | -2.34 | 0.612 | (3.336)", "-0.31 | -1.22 | 0.161 | 2.385", "0.00 | 0.00 | 0.000 | 1.459", "0.25 | 0.98 | 0.093 | 0.870", "0.50 | 1.97 | 0.350 | 0.419", "0.75 | 2.95 | 0.740 | 0.116", "1.00 | 3.93 | (1.166) | 0.000", "1.28 | 5.04 | (1.459) | 0.195", "1.48 | 5.83 | – | 0.641", "1.68 | 6.61 | – | 1.447", "1.87 | 7.34 | – | 2.656"]}, "host_crystal": {"primitive_cell_Å": ["6.6346 0.0248 0.0275", "-1.6479 2.8543 0.0000", "1.6985 0.9806 8.6074"], "supercell_matrix": [[-2, -3, 1], [0, 3, -1], [-1, -3, -1]], "nearest_image_Å": 13.2, "means_over_directions_in_r²SCAN": {"optical_permittivity": 4.05, "static_permittivity": 11.9, "mean_longitudinal_optical_phonon_meV": 70}, "masses_of_one_band_and_valley_in_HSE06": {"electron": {"density_of_states": 0.25, "harmonic_mean": 0.25}, "hole": {"density_of_states": 2.1, "harmonic_mean": 1.7}}}, "notes_on_the_results": {"notes_with_values_in_HSE06_unless_they_name_another_method": ["In the search for starts this pair at +3 lay above its separated parts at every Fermi level, so there it isn't bound, and would last only while they can't move.", "In DD-r²SCAN the curves leave out one or more points at or between the minima, from where the energy or slope breaks from their trend, so barriers beyond that are less sure.", "In r²SCAN the level lies outside the gap, so one of the two charges would give up its carrier to a band."]}, "run_times": ["HSE06 relaxation and search for lower electronic states in our DFT code, 3 runs (168 atoms): 25 to 27 s each on one H100.", "HSE06 in our DFT code: both charges' relaxations, the points of both curves, and the searches for lower electronic states (168 atoms): 206 s on one H100.", "HSE06 relaxation of the perfect supercell, and band edges in the primitive cell, in our DFT code (168 atoms): 20 s on one H200.", "HSE06 electron–phonon couplings with the band edges in our DFT code (168 atoms): 5,845 s on 32 vCPUs (AMD EPYC 9755).", "DD-r²SCAN in our DFT code: both charges' relaxations, the points of both curves, and the searches for lower electronic states (168 atoms): 287 s on one H100.", "DD-r²SCAN relaxation of the perfect supercell, and band edges in the primitive cell, in our DFT code (168 atoms): 27 s on one H200.", "HISS in our DFT code: both charges' relaxations, the points of both curves, and the searches for lower electronic states (168 atoms): 312 s on one H100.", "HISS relaxation of the perfect supercell, and band edges in the primitive cell, in our DFT code (168 atoms): 41 s on one H200.", "r²SCAN in our DFT code: both charges' relaxations, the points of both curves, and the searches for lower electronic states (168 atoms): 1,082 s on 32 vCPUs (Intel Xeon 6975P-C).", "r²SCAN relaxation of the perfect supercell, and band edges in the primitive cell, in our DFT code (168 atoms): 18 s on 32 vCPUs (AMD EPYC)."]}